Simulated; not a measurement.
{"formula": "KGdW2O8", "space_group": "C2/c", "property": "surface energy and band edges", "of": {"face": "(1 1 0)", "termination": "3 O, with W2O2 at 0.49 Å beneath it as cut"}, "method": {"name": "r²SCAN on a slab, with HSE06 for the band edges that are marked so", "program": "dft", "known_error": "Magnets with a gap are untested, and on ten faces of other crystals ionisation energies were on average 0.8 eV too low in r²SCAN and 0.4 eV off in HSE06, and up to 1.7 and 1.1 too low."}, "notes": ["The slab was started in the crystal's magnetic order, and no other was tried at the face.", "The moments are sizes, for each element's outermost atoms, however deep those lie. Each is within a sphere whose radius is about 0.4 of its atom's shortest bond, so a change in that bond at the face changes the value by that alone.", "The cut breaks 8.0 W–O (1.99 to 2.07 Å) and 4.0 Gd–O (2.44 Å) bonds per nm², for the two new faces together.", "The slab's atoms weren't shaken in DFT, so any distortion that orders the orbitals at the face may have been missed. In our tests with a U on six faces whose ions have a choice of orbitals, shaking lowered two surface energies, by 12 and 23%.", "The slab is bare and stoichiometric. A learned potential (PET-OMat, with Tb for Gd) chose its cut and starting positions, from which r²SCAN relaxed it, with its middle held. A reconstruction may have been missed.", "The values leave out spin–orbit coupling.", "The remaining notes are on the crystal's structure and ground state.", "A real form can lie above another if it is made at high pressure or temperature. DFT can also misrank two forms, as r²SCAN puts rutile above anatase, and hcp Co above bcc.", "In a wide-gap oxide of Ti, V, Nb, Ta, Mo or W, the gap in r²SCAN is typically 0 to 15% below the measured edge of absorption, by our tests.", "r²SCAN can choose the wrong magnetic order, or give one to a crystal that really has none."], "caution": "Some of these results are doubtful; see the notes after them.", "values": {"surface_energy_J_per_m2": 0.53, "ionisation_energy_eV": 6.37, "electron_affinity_eV": 2.79, "ionisation_energy_hse06_eV": 7.13, "electron_affinity_hse06_eV": 2.46, "gap_at_face_eV": 3.58, "tensile_surface_stress_averaged_over_directions_N_per_m": 1.9, "outer_atoms_move_out_from_slab_middle_A": {"O": {"least": -0.01, "greatest": 0.16}}, "moment_within_spheres_of_topmost_atoms_μB": {"Gd": 6.88}, "their_moment_within_spheres_in_the_crystal_μB": {"Gd": 6.88}}, "structure": {"cell": {"a": 8.372, "b": 10.141, "c": 7.587, "beta": 90.9}, "sites": [["K", "4e", 0, 0.1828, 0.25], ["Gd", "4e", 0, 0.7528, 0.25], ["W", "8f", 0.1929, 0.5004, 0.4828], ["O", "8f", -0.0043, 0.3801, 0.0195], ["O", "8f", 0.1764, 0.1238, 0.9266], ["O", "8f", 0.1728, 0.1299, 0.5662], ["O", "8f", 0.1825, 0.4351, 0.7522]], "relaxed_in": "r²SCAN", "starting_structure": "a calculated one from the Materials Project", "slab": {"atoms": 72, "thickness_A": 19.4, "surface_cell": {"a": 6.58, "b": 7.59, "gamma": 90.6}}}, "ground_state": {"method": "r²SCAN", "program": "dft", "energy_above_hull_meV_per_atom": 6, "magnetic_order": "ferromagnetic", "kind_of_order_is_decided_in_this_method": false}, "notes_on_the_results": {"notes": ["Relaxing moves K atoms by up to 1.5 Å, so the values are of a face that has rearranged, and may no longer end as it was cut.", "The remaining notes are on the crystal's structure and ground state.", "The crystal lies 6 meV per atom above another structure of this formula, one built by analogy with a form of KSmW₂O₈, in space group C2/m.", "The magnetic order is undecided, since the lowest states are too close to rank with confidence."]}, "run_times": {"this_property": ["The learned potential PET-OMat, first guess at the structure, which DFT may not use (24 atoms): 9 s on 4 vCPUs (AMD EPYC).", "The learned potential PET-OMat, screening and relaxations of candidate slabs, 3 runs (at most 96 atoms): from 2.3 min (1 face) to 23 min (17 faces) on 16 vCPUs (AMD EPYC), summing to 32 min.", "r²SCAN relaxation in a fixed cell, 6 runs (spin-polarised, cell with vacuum): from 68 s (72 atoms, 9 k-points, 7 steps) to 9.2 min (144 atoms, 6 k-points, 8 steps) on 16 vCPUs (Intel Xeon), summing to 23 min.", "r²SCAN single point, 12 runs (spin-polarised): from 18 s (24 atoms, 60 k-points) to 6.3 min (144 atoms, 8 k-points, cell with vacuum) on 16 vCPUs (Intel Xeon), summing to 20 min.", "r²SCAN single point with band energies, 3 runs (spin-polarised, cell with vacuum): from 2.5 min (72 atoms, 12 k-points, bands at 20 k-points) to 22 min (144 atoms, 8 k-points, bands at 17 k-points) on 16 vCPUs (Intel Xeon), summing to 34 min.", "r²SCAN single point with band energies, 2 runs (24 atoms, bands at 1 k-point, spin-polarised): 37 s (3×3×3 k-mesh) and 40 s (24 k-points) on 4 vCPUs (Intel Xeon).", "HSE06 single point with band energies (24 atoms, 3×3×3 k-mesh, bands at 3 k-points, spin-polarised): 98 s on 16 vCPUs (Intel Xeon).", "HSE06 single point, 3 runs (spin-polarised, cell with vacuum): from 1.9 min (48 atoms, 4 k-points) to 4.1 min (96 atoms, 2 k-points) on 16 vCPUs (Intel Xeon), summing to 9.5 min.", "Together these used 32 vCPU-hours.", "These runs were for 3 cuts of its faces together."]}}